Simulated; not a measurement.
{"title": "Selective deposition: MoCl₅ [molybdenum pentachloride] on a layer of the inhibitor hexyne [3-hexyne] on bare C54-TiSi₂(001)", "layer": {"each_molecule_binds_by": "hexyne → C₆H₉* + H*", "molecules_in_the_full_cell": 4, "molecules_per_nm2": 2.6, "note": "The layer is taken as given here, whether or not it would form and last at a process's temperature."}, "notation": "A star marks what is bound to the surface, and an inhibitor's group is written as its formula in square brackets.", "series": [{"series": "Selective deposition: MoCl₅ [molybdenum pentachloride] on a layer of hexyne [3-hexyne] on each surface", "what_changes": "the surface"}, {"series": "Selective deposition: each precursor on a layer of hexyne [3-hexyne] on bare C54-TiSi₂(001)", "what_changes": "the precursor"}, {"series": "Selective deposition: MoCl₅ [molybdenum pentachloride] on a layer of each inhibitor on bare C54-TiSi₂(001)", "what_changes": "the inhibitor"}], "method": {"slab": "The slab was cut from the bulk crystal, with 4 atomic layers. The lowest 2 are held at the bulk's places. Learned potentials proposed the layer's packing. For this record DFT relaxed all but the 48 held atoms of the slab's 160 (Ti₃₂Si₆₄C₂₄H₄₀), in a periodic cell of 12.55 by 12.62 Å at 98° (1.57 nm²) that is 27.5 Å high. Those atoms and that height are the full layer's.", "dft": "Plane-wave PAW DFT, with a cutoff of 510 eV (around which the plane waves fade out), a 2×2 mesh of k-points shifted from Γ by 0.5 and 0.5 of a step, Gaussian smearing of 0.2 eV and a dipole correction. Each gas is one molecule in a box, at the same cutoff. Structures were converged on r²SCAN+rVV10's own forces, to 0.05 eV/Å, or at worst 0.1, unless a doubt says otherwise, by our optimiser, in which a learned potential only chooses the next point. Each energy is then a single point with a search for lower electronic states, magnetic ones included. The values in optB88-vdW and rev-vdW-DF2 are such single points on r²SCAN+rVV10's structures, and not those methods' own minima or saddles.", "search": "The structures were proposed by the potential PET-MAD (PET-MAD-S 1.6, learned from r²SCAN without spin), with D3(BJ) added. For binding, the whole precursor was dropped on the layer from up to 32 starts, and the lowest were briefly annealed with the layer. A reaction's own start counts as bound too, unless the potential's way in to it has a hump that would hinder it. A lower start behind such a hump is noted, or listed as a reaction if it binds by over 1.8 eV. Each search's energies count from the lowest, in DFT, of a few forms of the layer alone, among them any lower one that it had itself made. These reactions were searched, unless a note says otherwise: the sort that is fastest on the clean face and up to two others, at the roomiest places that the layer leaves, and the likeliest of a few sorts of attack on the inhibitor. For each, the precursor was lowered into the layer from up to 32 starts, held with its bonds half made, and annealed. The lowest structures were climbed to saddles, or scanned along those bonds. Where the top was low, the precursor was also drawn back out by stages, to look for a higher point on its way in. DFT then converged the best path's top and its products, but didn't follow the path between them. A saddle has a negative curvature in DFT along the reacting bonds, and may have soft unstable motions besides. Where none was reached, the top is a structure that springs held, without the springs' energy, which can lie above or below the true saddle. Where the way in has a top too, the values are for the one whose free energy at 500 K is estimated to be higher, and each rate takes whichever is higher by its own method and temperature. A second learned potential also annealed some of the best structures, and its structure is used where DFT found that clearly lower. A lower pose or path, or another reaction altogether, may exist.", "states": "All of these are r²SCAN+rVV10's, unless a key names another method. An atom's number is its place in the cell, and a bonded neighbour is any atom within about 1.3 times the sum of the covalent radii, which at a saddle can be a mere contact. Energies count from the surface before the step, with any arriving gas far away. The dipole is the whole cell's, and is positive where its positive end is on top. The room above a site is the mean distance to the inhibitors' nearest heavy atom from points 1.5, 3 and 4.5 Å above it, each counted up to 6 Å.", "rates": "Rates are by transition-state theory, from each named method's energies on r²SCAN+rVV10's structures, with a value for each temperature. The spread is the range of the methods' logarithms. rev-vdW-DF2 and optB88-vdW are close kin, so their agreement shows little. Gases are ideal, with their translation, rigid rotation, symmetry number and spin. Estimated vibrations come from a rule of ours, which turns a gas's rigid motions into soft vibrations and is fitted to calculated ones, so their prefactors are only typical ones. On 919 calculated states, most of them outside that fit, it misses the free energy's thermal part by 12% on average (about 13-fold in a rate at 280 °C), and by far more with bulky ligands, so it's shifted to match a like calculated state where there is one. Every site is taken to cover 0.2 nm², to match the calculated one, to ignore its neighbours and to trap each molecule that strikes it while it's empty. Desorption follows from that by detailed balance. “At once” marks a constant over kT/h, about 10¹³ s⁻¹, where this theory fails and no spread is given. Tunnelling, other conformers and a weakly bound molecule's free gliding are left out, so the spread isn't the whole error. These are single steps on an ideal face, and not rates of growth."}, "known_errors": ["This method's transition states missed our check against measurements: r²SCAN+rVV10 put 18 of 19, mostly of small molecules on silicon and metals, lower against the gas than experiments do, and was off by 0.38 eV on average (76% of their mean size, or 3.7 decades in a rate at 250 °C), and rev-vdW-DF2 by 0.30 eV (59%). A second check judged r²SCAN+rVV10's mean errors by pass marks that we fixed beforehand. Its measurements are mostly of small molecules, and its desorptions mostly of weakly bound ones, near 200 K. The 55 free-energy barriers to desorption from metals were 22% off, mostly too high, which passes, but is no better than guessing one value for all (rev-vdW-DF2 was 30% off, mostly too low, and misses). Without Au and Ag r²SCAN+rVV10's error is 32%, which would miss. The 31 on bare oxides and graphite were 18% off, which passes (rev-vdW-DF2 was 29% off, and misses). The 20 prefactors of desorption were 1.5 decades off, mostly too high, which only just passes, but is no better than guessing one value for all. The 16 free-energy barriers to a first reaction on metals were 26% off, mostly too low, which misses (rev-vdW-DF2 was 26% off, mostly too low, and misses). The 14 free-energy barriers to a layer's decomposition on metals were 51% off, mostly too high, which misses, and is no better than guessing one value for all (rev-vdW-DF2 was 50% off, and misses). The worst was four times too high, in a perfect layer that left its fragments no free site, and 3 more layers gave no value. The 10 chances that a precursor reacts at a collision were 4.2 decades off, too high in 8, which misses, and is no better than guessing one value for all (rev-vdW-DF2 was 4.0 decades off, too high in 8, and misses). About half of those references are our estimates from the dose that saturates a face, whereas the calculation is for its best site. The 12 chances that H₂ or CH₄ reacts at a collision with a metal were 1.6 decades off, too high in 12, which passes (rev-vdW-DF2 was 1.0 decades off, too high in 10, and passes). The 43 full layers' densities were 27% off, which misses. On metals the outcome was right for 42 of 43 molecules that react on heating, and 18 of 27 that leave whole, which misses. Another 5 of its slowest cases hadn't ended. No rate was checked for a precursor of Mo, Ru or Hf, on a native oxide, or for any precursor on a layer.", "The layer is one packing in a small periodic cell, on an ideal slab, and a missing molecule repeats in every cell. A real layer has a range of gaps, and boundaries and dirt, and can spread aside to make room. A co-reactant can also change it, as by hydrolysing a silane's remaining ligands. So these numbers don't say whether a real film grows. No barrier in a layer has been checked against a measurement.", "Forty cases on layers were searched again, from another seed and with twice the effort. In r²SCAN+rVV10, 76 bound states moved by 0.06 eV on average (5% of the binding), and three were lower by 0.2 to 0.9 eV. 126 reactions' tops moved by 0.15 eV (13% of their mean distance from the gas's level): 12 were lower by 0.2 to 1.3 eV, and 14 higher by 0.2 to 1.0. So the fastest rate at 250 °C moved over a hundredfold on 17 of 75 faces. Both searches share their potentials and their rules for sites, and can miss the same path.", "Outside the rates, energies are electronic ones, extrapolated to no smearing, with no zero-point, thermal or entropy terms and no spin–orbit coupling. They hold for this slab and coverage, and the slab's size wasn't varied for this case.", "These are calculated steps on ideal slabs, and no forecast of whether or where a film grows, even where the methods agree. A rule that we built on such steps called 22 of 50 published cases of selective deposition rightly (44%), where always saying “no selectivity” gets 25.", "The TiSi₂(001) slab isn't in its lowest form. The values here count from the slab as it was prepared, unless they say otherwise. We didn't test whether a state has taken a lower form."], "on_the_full_layer": {"the_layer_alone": {"room_above_the_roomiest_site_Å": 3.3, "work_function_eV": 3.11, "dipole_e_Å": 0.68}, "not_searched": ["No further reaction was searched, since in the learned potential the precursor reacts freely with the face itself."], "notes_on_the_results": {"doubts": ["No reaction with lasting products was found, which doesn't show that there is none."]}}, "on_the_layer_with_one_molecule_missing": {"the_layer_alone": {"room_above_the_roomiest_site_Å": 4.7, "work_function_eV": 3.22, "dipole_e_Å": 0.57}, "binding": {"value": {"quantity": "adsorption energy of the whole precursor, which is negative where it binds", "eV": {"r²SCAN+rVV10": -6.09, "optB88-vdW": -5.81, "rev-vdW-DF2": -5.78}, "agreement": "The slab's 3 methods with dispersion agree on the sign, and span 0.31 eV, or 5% of r²SCAN+rVV10's value."}, "held_by": "bonding of its Mo to the face's Si, bonding of its Cl to the face's Ti and bonding of its Cl to the face's Si", "shortest_distances_Å": {"its Mo to the face's Si": 2.47, "its Cl to the face's Ti": 2.38}, "height_of_its_Mo_above_the_undisturbed_layer's_highest_heavy_atom_Å": -1.5, "bader_charge_of_the_bound_molecule_e": -1.91}, "reactions": [{"sort": "scission of its Mo–Cl bond", "equation": "MoCl₅ → MoCl₄* + Cl*", "outcome": "Its products didn't keep their bonds as DFT relaxed them."}], "not_searched": ["No further reaction was searched, since in the learned potential the precursor reacts freely with the face itself."], "note_on_the_rates": "The bound precursor hardly leaves at these temperatures, so its metal is taken up however slowly it then reacts.", "rates": {"celsius": [250, 400, 550], "gas_pressure_Pa": 10, "log10_collisions_with_a_site_per_second": [4.1, 4.1, 4.0], "the_whole_molecule": {"vibrations": "estimated", "entropy_of_adsorption_J_per_mol_K_at_400_C_and_1_bar": -220, "desorption": {"log10_prefactor_per_second_at_400_C": 19.4, "arrhenius_activation_energy_eV_at_400_C": {"r²SCAN+rVV10": 6.0, "rev-vdW-DF2": 5.7, "optB88-vdW": 5.73}, "log10_rate_constant_per_second": {"r²SCAN+rVV10": [-38.5, -25.6, -17.4], "rev-vdW-DF2": [-35.5, -23.3, -15.5], "optB88-vdW": [-35.8, -23.5, -15.7], "spread": [3.0, 2.3, 1.9]}}, "log10_share_of_sites_taken_if_it_did_not_react": {"r²SCAN+rVV10": [0.0, 0.0, 0.0], "rev-vdW-DF2": [0.0, 0.0, 0.0], "optB88-vdW": [0.0, 0.0, 0.0], "spread": [0.0, 0.0, 0.0]}}}, "notes_on_the_results": {"doubts": ["No reaction with lasting products was found, which doesn't show that there is none."]}}, "notes_on_the_results": {"doubts": ["This four-layer slab takes a slight (2×1) distortion, which is calculated and not a measured one."]}, "run_times": ["annealing of the layer with the learned potential PET-MAD and D3(BJ), 2 runs (144 to 160 atoms): 471 to 654 s each on 16 vCPUs (AMD EPYC).", "search for the precursor's poses on the layer with the learned potential PET-MAD and D3(BJ), 2 runs (150 to 166 atoms): 559 to 1,005 s each on 16 vCPUs (AMD EPYC, Intel Xeon).", "search for the precursor's reaction in the layer with the learned potential PET-MAD and D3(BJ), 2 runs (150 to 166 atoms): 2,589 to 5,141 s each on 16 vCPUs (AMD EPYC).", "r²SCAN+rVV10 relaxation of a molecule in the DFT code, with the learned potential PET-MAD choosing the steps (6 atoms): 102 s on 8 vCPUs (AMD EPYC).", "r²SCAN+rVV10 single point of a molecule in the DFT code, with a search for lower electronic states (6 atoms): 49 s on 8 vCPUs (AMD EPYC).", "r²SCAN+rVV10 relaxation, with the learned potential PET-MAD choosing the steps, 7 runs (144 to 166 atoms): 61 to 1,166 s each on 16 vCPUs (AMD EPYC, Intel Xeon).", "anneals by molecular dynamics, and relaxations with a learned potential, and not DFT, 4 runs (150 to 166 atoms): 155 to 218 s each on one shared H100.", "r²SCAN+rVV10 single point, with a search for lower electronic states, 7 runs (144 to 166 atoms): 547 to 1,159 s each on 16 vCPUs (AMD EPYC, Intel Xeon).", "r²SCAN+rVV10 search for a saddle in the DFT code, with the learned potential PET-MAD choosing the steps (166 atoms): 8,264 s on 16 vCPUs (Intel Xeon).", "r²SCAN+rVV10 held relaxation, with the learned potential PET-MAD choosing the steps (166 atoms): 838 s on 16 vCPUs (Intel Xeon).", "rev-vdW-DF2 single point, with a search for lower electronic states, 7 runs (144 to 166 atoms): 278 to 953 s each on 16 vCPUs (AMD EPYC, Intel Xeon).", "optB88-vdW single point, with a search for lower electronic states, 7 runs (144 to 166 atoms): 274 to 819 s each on 16 vCPUs (AMD EPYC, Intel Xeon).", "rev-vdW-DF2 single point of a molecule in the DFT code, with a search for lower electronic states (6 atoms): 35 s on 8 vCPUs (AMD EPYC).", "optB88-vdW single point of a molecule in the DFT code, with a search for lower electronic states (6 atoms): 52 s on 8 vCPUs (AMD EPYC)."]}